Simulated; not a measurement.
{"formula": "Sr3Cu2Si3", "space_group": "Cmcm", "property": "orbital make-up of the electronic states", "method": {"name": "r²SCAN, with Löwdin's projections of the states", "program": "our DFT code", "known_error": "In our tests on 61 crystals, our DFT code and VASP agreed within 0.05 eV on a centre and 1 point on a share nine times in ten, but another choice of orbitals often changes a share by 10 to 60% of itself, and typically moves a centre by 0.1 eV, or by 0.3 for an early metal's d and 0.7 for a metal's p."}, "notes": ["Our DFT code projects the states on free atoms' orbitals, made orthogonal by Löwdin's method, and our own script averages over energy, so counts and shares are approximate.", "A shell's centre is the mean energy of the middle 80% of its filled states, over all its element's atoms, and its marks are the means around their 10% and 90% points. Its count includes its share of the bonds, so a formally empty shell has one too.", "Energies are from the Fermi level, and states are counted down to −12 eV, or −17 for Si 3p. A shell may have gaps between its marks, so its centre is a mean and needn't be a level. Weight in a distant band can pull a mark far out, and the centre too.", "Densities of states are of both spins, and are converged to about 5%, except beside narrow peaks and in dips. Those at the Fermi level are averaged over about 0.1 eV, so beside a steep edge they take in its tail.", "The rest of the states lies in shells that aren't named, such as most elements' outer s, or in no orbital, as between the atoms. Most metals' empty p shells aren't projected on, so their neighbours' counts and shares take in part of that weight.", "The empty d shell of Sr is projected on for the shares, and not for the counts.", "The d shell of Sr is wide enough to take in part of the neighbours' states, so its weight at the Fermi level can be too high."], "values": {"filled_shells": {"Cu 3d": {"electrons_per_atom": 9.8, "centre_eV": -3.06, "lower_mark_eV": -3.5, "upper_mark_eV": -2.3}, "Si 3p": {"electrons_per_atom": 3.7, "centre_eV": -1.94, "lower_mark_eV": -4.5, "upper_mark_eV": -0.4}}, "states_at_the_fermi_level_per_eV_per_atom": 0.51, "mean_states_per_eV_per_atom_in_ranges_from_the_fermi_level": {"−1.5 to 0 eV": 0.63, "−0.3 to 0 eV": 0.56, "0 to 0.3 eV": 0.41, "0 to 1.5 eV": 0.39}, "shares_at_the_fermi_level_percent": {"Si 3p": 50, "Sr 4d": 34, "Cu 3d": 7, "the rest": 9}, "states_at_the_fermi_level_per_eV_per_atom_of_its_element": {"Sr 4d": 0.46, "Cu 3d": 0.14, "Si 3p": 0.68}}, "structure": {"cell": {"a": 4.151, "b": 11.539, "c": 15.914}, "sites": [["Sr", "4c", 0, 0.0424, 0.25], ["Sr", "8f", 0, 0.3427, 0.0945], ["Cu", "8f", 0, 0.3689, 0.6186], ["Si", "4c", 0, 0.7496, 0.25], ["Si", "8f", 0, 0.0681, 0.0546]], "relaxed_in": "r²SCAN", "starting_structure": "a calculated one from the Alexandria database"}, "ground_state": {"method": "r²SCAN", "program": "our DFT code", "energy_above_hull_meV_per_atom": 59, "magnetic_order": "none"}, "notes_on_the_results": {"notes": ["Within 1.5 eV of the Fermi level the density of states, per eV and atom and averaged over about 0.1 eV, is highest (0.85) at −0.70 eV. It stays above half of that from −1.78 to +0.13 eV, which reaches beyond those 1.5 eV. Within 1.5 eV of the Fermi level it is lowest (0.13) at +0.65 eV."]}, "run_times": {"this_property": ["Our DFT code, r²SCAN single point with density of states, 2 runs (16 atoms, 243 k-points, 1,445-point k-mesh for the density of states): 65 to 68 s each on 16 vCPUs (AMD EPYC).", "Of these, the runs added for the analysis of the shells (methods run: r²SCAN) used 17 vCPU-minutes.", "Of these, the runs added for the analysis of the Fermi level (methods run: r²SCAN) used 18 vCPU-minutes.", "A calculation may also rest on runs that weren't added for it."]}}